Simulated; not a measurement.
{"series": "exchange with a surface group, as the reaction changes (crystal: GaP; face: (001)-2×2; cover of the other sites: H; at a surface P atom)", "what_changes": "the reaction", "about": "These values are gathered from the members' own records, and the series may have further members that aren't given here. A pair of members is compared in the methods that have both. The methods disagree on it if two put it in opposite orders, each by more than any stated margin, and it's otherwise too close to tell if one is within that margin. Signs are counted likewise. A percentage is null where the mean size is within the margin. Agreement between methods doesn't show that they're right.", "quantities": [{"quantity": "the barrier from the lowest earlier minimum on the surface to the saddle, in eV", "methods_and_checks": ["Plane-wave PAW DFT on slabs in the DFT code, with no zero-point terms. A learned potential proposed the structures, r²SCAN+rVV10 converged them, and any other method is a single point on those. This sort of step hasn't been checked against measurements. Where 17 of our saddles' energies from the gas were set against experiments, mostly for small molecules on silicon and metals, r²SCAN+rVV10 was off by 0.38 eV on average (70% of their mean size), and too low in 16. On the same structures the error was 0.30 eV (55%) in rev-vdW-DF2, 0.28 eV (51%) in RPBE. RPBE has no dispersion term, so can put a state that dispersion binds, as it does a large adsorbed molecule, far too high. The methods' agreement is therefore also counted without it."], "members": [{"member": "Al(CH₃)₃(g) + H* → Al(CH₃)₂* + CH₄(g)", "r²SCAN+rVV10": 0.83, "HSE06-D3(BJ)": 0.88, "rev-vdW-DF2": 0.8, "RPBE": 0.64, "ωB97M-V": 1.14}, {"member": "AsH₃(g) + H* → AsH₂* + H₂(g)", "r²SCAN+rVV10": 1.34, "HSE06-D3(BJ)": 1.42, "rev-vdW-DF2": 1.21, "RPBE": 1.35, "ωB97M-V": 1.92}, {"member": "Ga(CH₃)₃(g) + H* → Ga(CH₃)₂* + CH₄(g)", "r²SCAN+rVV10": 0.92, "HSE06-D3(BJ)": 0.96, "rev-vdW-DF2": 0.88, "RPBE": 0.74, "ωB97M-V": 1.23}, {"member": "Ga(C₂H₅)₃(g) + H* → Ga(C₂H₅)₂* + C₂H₆(g)", "note": "Its own record lists a doubt.", "r²SCAN+rVV10": 0.84, "HSE06-D3(BJ)": 0.87, "rev-vdW-DF2": 0.79, "RPBE": 0.67, "ωB97M-V": 1.15}, {"member": "In(CH₃)₃(g) + H* → In(CH₃)₂* + CH₄(g)", "r²SCAN+rVV10": 0.79, "HSE06-D3(BJ)": 0.87, "rev-vdW-DF2": 0.77, "RPBE": 0.53, "ωB97M-V": 1.13}, {"member": "Mg(C₅H₅)₂(g) + H* → MgC₅H₅* + C₅H₆(g)", "r²SCAN+rVV10": 0.73, "HSE06-D3(BJ)": 0.74, "rev-vdW-DF2": 0.64, "RPBE": 0.53, "ωB97M-V": 1.1}, {"member": "PH₃(g) + H* → PH₂* + H₂(g)", "r²SCAN+rVV10": 1.65, "HSE06-D3(BJ)": 1.77, "rev-vdW-DF2": 1.52, "RPBE": 1.61, "ωB97M-V": 2.29}, {"member": "SiH₄(g) + H* → SiH₃* + H₂(g)", "r²SCAN+rVV10": 1.4, "HSE06-D3(BJ)": 1.43, "rev-vdW-DF2": 1.36, "RPBE": 1.48, "ωB97M-V": 1.86}, {"member": "Zn(CH₃)₂(g) + H* → ZnCH₃* + CH₄(g)", "r²SCAN+rVV10": 0.93, "HSE06-D3(BJ)": 0.98, "rev-vdW-DF2": 0.94, "RPBE": 0.9, "ωB97M-V": 1.29}], "agreement": {"margin": 0.03, "all methods but RPBE": {"on_each_member's_sign": {"agree": 9, "disagree": 0}, "on_each_pair's_order": {"agree": 30, "disagree": 1, "too_close_to_tell": 5}}, "all methods": {"on_each_member's_sign": {"agree": 9, "disagree": 0}, "on_each_pair's_order": {"agree": 30, "disagree": 1, "too_close_to_tell": 5}}, "HSE06-D3(BJ) against r²SCAN+rVV10": {"on_each_member's_sign": {"agree": 9, "disagree": 0}, "on_each_pair's_order": {"agree": 31, "disagree": 0, "too_close_to_tell": 5}, "mean_difference": 0.0544, "mean_absolute_difference_as_percent_of_the_mean_size": 5.2, "mean_absolute_difference_in_changes_between_members_as_percent_of_their_mean_size": 10.6}, "rev-vdW-DF2 against r²SCAN+rVV10": {"on_each_member's_sign": {"agree": 9, "disagree": 0}, "on_each_pair's_order": {"agree": 32, "disagree": 0, "too_close_to_tell": 4}, "mean_difference": -0.0578, "mean_absolute_difference_as_percent_of_the_mean_size": 5.7, "mean_absolute_difference_in_changes_between_members_as_percent_of_their_mean_size": 15.4}, "ωB97M-V against r²SCAN+rVV10": {"on_each_member's_sign": {"agree": 9, "disagree": 0}, "on_each_pair's_order": {"agree": 30, "disagree": 1, "too_close_to_tell": 5}, "mean_difference": 0.409, "mean_absolute_difference_as_percent_of_the_mean_size": 39.0, "mean_absolute_difference_in_changes_between_members_as_percent_of_their_mean_size": 37.2}, "RPBE against r²SCAN+rVV10": {"on_each_member's_sign": {"agree": 9, "disagree": 0}, "on_each_pair's_order": {"agree": 33, "disagree": 0, "too_close_to_tell": 3}, "mean_difference": -0.109, "mean_absolute_difference_as_percent_of_the_mean_size": 12.3, "mean_absolute_difference_in_changes_between_members_as_percent_of_their_mean_size": 37.0}}}, {"quantity": "the largest rise on the whole way from the reactants to the products, any desorption included, in eV", "methods_and_checks": ["Plane-wave PAW DFT on slabs in the DFT code, with no zero-point terms. A learned potential proposed the structures, r²SCAN+rVV10 converged them, and any other method is a single point on those. This sort of step hasn't been checked against measurements. Where 17 of our saddles' energies from the gas were set against experiments, mostly for small molecules on silicon and metals, r²SCAN+rVV10 was off by 0.38 eV on average (70% of their mean size), and too low in 16. On the same structures the error was 0.30 eV (55%) in rev-vdW-DF2, 0.28 eV (51%) in RPBE. RPBE has no dispersion term, so can put a state that dispersion binds, as it does a large adsorbed molecule, far too high. The methods' agreement is therefore also counted without it."], "members": [{"member": "Al(CH₃)₃(g) + H* → Al(CH₃)₂* + CH₄(g)", "r²SCAN+rVV10": 0.83, "HSE06-D3(BJ)": 0.88, "rev-vdW-DF2": 0.8, "RPBE": 0.64, "ωB97M-V": 1.14}, {"member": "AsH₃(g) + H* → AsH₂* + H₂(g)", "r²SCAN+rVV10": 1.34, "HSE06-D3(BJ)": 1.42, "rev-vdW-DF2": 1.21, "RPBE": 1.52, "ωB97M-V": 1.92}, {"member": "Ga(CH₃)₃(g) + H* → Ga(CH₃)₂* + CH₄(g)", "r²SCAN+rVV10": 0.92, "HSE06-D3(BJ)": 0.96, "rev-vdW-DF2": 0.88, "RPBE": 0.86, "ωB97M-V": 1.23}, {"member": "Ga(C₂H₅)₃(g) + H* → Ga(C₂H₅)₂* + C₂H₆(g)", "note": "Its own record lists a doubt.", "r²SCAN+rVV10": 0.84, "HSE06-D3(BJ)": 0.87, "rev-vdW-DF2": 0.79, "RPBE": 0.95, "ωB97M-V": 1.15}, {"member": "In(CH₃)₃(g) + H* → In(CH₃)₂* + CH₄(g)", "r²SCAN+rVV10": 0.79, "HSE06-D3(BJ)": 0.87, "rev-vdW-DF2": 0.77, "RPBE": 0.64, "ωB97M-V": 1.13}, {"member": "Mg(C₅H₅)₂(g) + H* → MgC₅H₅* + C₅H₆(g)", "r²SCAN+rVV10": 0.89, "HSE06-D3(BJ)": 0.92, "rev-vdW-DF2": 0.74, "RPBE": 1.28, "ωB97M-V": 1.1}, {"member": "PH₃(g) + H* → PH₂* + H₂(g)", "r²SCAN+rVV10": 1.65, "HSE06-D3(BJ)": 1.77, "rev-vdW-DF2": 1.52, "RPBE": 1.77, "ωB97M-V": 2.29}, {"member": "SiH₄(g) + H* → SiH₃* + H₂(g)", "r²SCAN+rVV10": 1.4, "HSE06-D3(BJ)": 1.43, "rev-vdW-DF2": 1.36, "RPBE": 1.66, "ωB97M-V": 1.86}, {"member": "Zn(CH₃)₂(g) + H* → ZnCH₃* + CH₄(g)", "r²SCAN+rVV10": 0.93, "HSE06-D3(BJ)": 0.98, "rev-vdW-DF2": 0.94, "RPBE": 1.27, "ωB97M-V": 1.29}], "agreement": {"margin": 0.03, "all methods but RPBE": {"on_each_member's_sign": {"agree": 9, "disagree": 0}, "on_each_pair's_order": {"agree": 27, "disagree": 3, "too_close_to_tell": 6}}, "all methods": {"on_each_member's_sign": {"agree": 9, "disagree": 0}, "on_each_pair's_order": {"agree": 25, "disagree": 5, "too_close_to_tell": 6}}, "HSE06-D3(BJ) against r²SCAN+rVV10": {"on_each_member's_sign": {"agree": 9, "disagree": 0}, "on_each_pair's_order": {"agree": 30, "disagree": 0, "too_close_to_tell": 6}, "mean_difference": 0.0567, "mean_absolute_difference_as_percent_of_the_mean_size": 5.3, "mean_absolute_difference_in_changes_between_members_as_percent_of_their_mean_size": 10.0}, "rev-vdW-DF2 against r²SCAN+rVV10": {"on_each_member's_sign": {"agree": 9, "disagree": 0}, "on_each_pair's_order": {"agree": 28, "disagree": 2, "too_close_to_tell": 6}, "mean_difference": -0.0644, "mean_absolute_difference_as_percent_of_the_mean_size": 6.3, "mean_absolute_difference_in_changes_between_members_as_percent_of_their_mean_size": 19.1}, "ωB97M-V against r²SCAN+rVV10": {"on_each_member's_sign": {"agree": 9, "disagree": 0}, "on_each_pair's_order": {"agree": 27, "disagree": 3, "too_close_to_tell": 6}, "mean_difference": 0.391, "mean_absolute_difference_as_percent_of_the_mean_size": 36.7, "mean_absolute_difference_in_changes_between_members_as_percent_of_their_mean_size": 46.5}, "RPBE against r²SCAN+rVV10": {"on_each_member's_sign": {"agree": 9, "disagree": 0}, "on_each_pair's_order": {"agree": 30, "disagree": 1, "too_close_to_tell": 5}, "mean_difference": 0.111, "mean_absolute_difference_as_percent_of_the_mean_size": 18.8, "mean_absolute_difference_in_changes_between_members_as_percent_of_their_mean_size": 72.7}}}, {"quantity": "the saddle's energy from the gas, in eV", "methods_and_checks": ["Plane-wave PAW DFT on slabs in the DFT code, with no zero-point terms. A learned potential proposed the structures, r²SCAN+rVV10 converged them, and any other method is a single point on those. This sort of step hasn't been checked against measurements. Where 17 of our saddles' energies from the gas were set against experiments, mostly for small molecules on silicon and metals, r²SCAN+rVV10 was off by 0.38 eV on average (70% of their mean size), and too low in 16. On the same structures the error was 0.30 eV (55%) in rev-vdW-DF2, 0.28 eV (51%) in RPBE. RPBE has no dispersion term, so can put a state that dispersion binds, as it does a large adsorbed molecule, far too high. The methods' agreement is therefore also counted without it."], "members": [{"member": "Al(CH₃)₃(g) + H* → Al(CH₃)₂* + CH₄(g)", "r²SCAN+rVV10": -0.21, "HSE06-D3(BJ)": -0.35, "rev-vdW-DF2": -0.12, "RPBE": 0.57, "ωB97M-V": 0.08}, {"member": "AsH₃(g) + H* → AsH₂* + H₂(g)", "r²SCAN+rVV10": 1.07, "HSE06-D3(BJ)": 1.02, "rev-vdW-DF2": 0.96, "RPBE": 1.52, "ωB97M-V": 1.59}, {"member": "Ga(CH₃)₃(g) + H* → Ga(CH₃)₂* + CH₄(g)", "r²SCAN+rVV10": 0.02, "HSE06-D3(BJ)": -0.09, "rev-vdW-DF2": 0.11, "RPBE": 0.86, "ωB97M-V": 0.33}, {"member": "Ga(C₂H₅)₃(g) + H* → Ga(C₂H₅)₂* + C₂H₆(g)", "note": "Its own record lists a doubt.", "r²SCAN+rVV10": -0.37, "HSE06-D3(BJ)": -0.54, "rev-vdW-DF2": -0.28, "RPBE": 0.95, "ωB97M-V": -0.13}, {"member": "In(CH₃)₃(g) + H* → In(CH₃)₂* + CH₄(g)", "r²SCAN+rVV10": -0.16, "HSE06-D3(BJ)": -0.27, "rev-vdW-DF2": -0.06, "RPBE": 0.64, "ωB97M-V": 0.14}, {"member": "Mg(C₅H₅)₂(g) + H* → MgC₅H₅* + C₅H₆(g)", "r²SCAN+rVV10": 0.0, "HSE06-D3(BJ)": -0.22, "rev-vdW-DF2": -0.01, "RPBE": 1.28, "ωB97M-V": 0.24}, {"member": "PH₃(g) + H* → PH₂* + H₂(g)", "r²SCAN+rVV10": 1.34, "HSE06-D3(BJ)": 1.34, "rev-vdW-DF2": 1.24, "RPBE": 1.77, "ωB97M-V": 1.91}, {"member": "SiH₄(g) + H* → SiH₃* + H₂(g)", "r²SCAN+rVV10": 1.15, "HSE06-D3(BJ)": 1.06, "rev-vdW-DF2": 1.12, "RPBE": 1.66, "ωB97M-V": 1.54}, {"member": "Zn(CH₃)₂(g) + H* → ZnCH₃* + CH₄(g)", "r²SCAN+rVV10": 0.39, "HSE06-D3(BJ)": 0.35, "rev-vdW-DF2": 0.56, "RPBE": 1.27, "ωB97M-V": 0.76}], "agreement": {"margin": 0.03, "all methods but RPBE": {"on_each_member's_sign": {"agree": 5, "disagree": 4}, "on_each_pair's_order": {"agree": 34, "disagree": 1, "too_close_to_tell": 1}}, "all methods": {"on_each_member's_sign": {"agree": 4, "disagree": 5}, "on_each_pair's_order": {"agree": 30, "disagree": 5, "too_close_to_tell": 1}}, "HSE06-D3(BJ) against r²SCAN+rVV10": {"on_each_member's_sign": {"agree": 7, "disagree": 0, "too_close_to_tell": 2}, "on_each_pair's_order": {"agree": 35, "disagree": 0, "too_close_to_tell": 1}, "mean_difference": -0.103, "mean_absolute_difference_as_percent_of_the_mean_size": 19.7, "mean_absolute_difference_in_changes_between_members_as_percent_of_their_mean_size": 10.7}, "rev-vdW-DF2 against r²SCAN+rVV10": {"on_each_member's_sign": {"agree": 7, "disagree": 0, "too_close_to_tell": 2}, "on_each_pair's_order": {"agree": 35, "disagree": 0, "too_close_to_tell": 1}, "mean_difference": 0.0322, "mean_absolute_difference_as_percent_of_the_mean_size": 16.8, "mean_absolute_difference_in_changes_between_members_as_percent_of_their_mean_size": 15.0}, "ωB97M-V against r²SCAN+rVV10": {"on_each_member's_sign": {"agree": 5, "disagree": 2, "too_close_to_tell": 2}, "on_each_pair's_order": {"agree": 34, "disagree": 1, "too_close_to_tell": 1}, "mean_difference": 0.359, "mean_absolute_difference_as_percent_of_the_mean_size": 68.6, "mean_absolute_difference_in_changes_between_members_as_percent_of_their_mean_size": 17.6}, "RPBE against r²SCAN+rVV10": {"on_each_member's_sign": {"agree": 4, "disagree": 3, "too_close_to_tell": 2}, "on_each_pair's_order": {"agree": 31, "disagree": 3, "too_close_to_tell": 2}, "mean_difference": 0.81, "mean_absolute_difference_as_percent_of_the_mean_size": 154.8, "mean_absolute_difference_in_changes_between_members_as_percent_of_their_mean_size": 49.7}}}, {"quantity": "the adsorption energy, in eV", "methods_and_checks": ["Plane-wave PAW DFT on slabs in the DFT code, with no zero-point terms. A learned potential proposed the structures, r²SCAN+rVV10 converged them, and any other method is a single point on those. This sort of step hasn't been checked against measurements. Where 17 of our saddles' energies from the gas were set against experiments, mostly for small molecules on silicon and metals, r²SCAN+rVV10 was off by 0.38 eV on average (70% of their mean size), and too low in 16. On the same structures the error was 0.30 eV (55%) in rev-vdW-DF2, 0.28 eV (51%) in RPBE. RPBE has no dispersion term, so can put a state that dispersion binds, as it does a large adsorbed molecule, far too high. The methods' agreement is therefore also counted without it."], "members": [{"member": "Al(CH₃)₃(g) + H* → Al(CH₃)₂* + CH₄(g)", "r²SCAN+rVV10": -1.04, "HSE06-D3(BJ)": -1.23, "rev-vdW-DF2": -0.92, "RPBE": -0.08, "ωB97M-V": -1.06}, {"member": "AsH₃(g) + H* → AsH₂* + H₂(g)", "r²SCAN+rVV10": -0.27, "HSE06-D3(BJ)": -0.41, "rev-vdW-DF2": -0.25, "RPBE": 0.17, "ωB97M-V": -0.33}, {"member": "Ga(CH₃)₃(g) + H* → Ga(CH₃)₂* + CH₄(g)", "r²SCAN+rVV10": -0.89, "HSE06-D3(BJ)": -1.06, "rev-vdW-DF2": -0.77, "RPBE": 0.11, "ωB97M-V": -0.9}, {"member": "Ga(C₂H₅)₃(g) + H* → Ga(C₂H₅)₂* + C₂H₆(g)", "note": "Its own record lists a doubt.", "r²SCAN+rVV10": -1.21, "HSE06-D3(BJ)": -1.41, "rev-vdW-DF2": -1.07, "RPBE": 0.28, "ωB97M-V": -1.27}, {"member": "In(CH₃)₃(g) + H* → In(CH₃)₂* + CH₄(g)", "r²SCAN+rVV10": -0.95, "HSE06-D3(BJ)": -1.14, "rev-vdW-DF2": -0.83, "RPBE": 0.11, "ωB97M-V": -0.99}, {"member": "Mg(C₅H₅)₂(g) + H* → MgC₅H₅* + C₅H₆(g)", "r²SCAN+rVV10": -0.73, "HSE06-D3(BJ)": -0.97, "rev-vdW-DF2": -0.65, "RPBE": 0.75, "ωB97M-V": -0.86}, {"member": "PH₃(g) + H* → PH₂* + H₂(g)", "r²SCAN+rVV10": -0.31, "HSE06-D3(BJ)": -0.43, "rev-vdW-DF2": -0.29, "RPBE": 0.17, "ωB97M-V": -0.38}, {"member": "SiH₄(g) + H* → SiH₃* + H₂(g)", "r²SCAN+rVV10": -0.25, "HSE06-D3(BJ)": -0.37, "rev-vdW-DF2": -0.24, "RPBE": 0.17, "ωB97M-V": -0.32}, {"member": "Zn(CH₃)₂(g) + H* → ZnCH₃* + CH₄(g)", "r²SCAN+rVV10": -0.53, "HSE06-D3(BJ)": -0.63, "rev-vdW-DF2": -0.38, "RPBE": 0.37, "ωB97M-V": -0.53}], "agreement": {"margin": 0.03, "all methods but RPBE": {"on_each_member's_sign": {"agree": 9, "disagree": 0}, "on_each_pair's_order": {"agree": 34, "disagree": 0, "too_close_to_tell": 2}}, "all methods": {"on_each_member's_sign": {"agree": 1, "disagree": 8}, "on_each_pair's_order": {"agree": 19, "disagree": 13, "too_close_to_tell": 4}}, "HSE06-D3(BJ) against r²SCAN+rVV10": {"on_each_member's_sign": {"agree": 9, "disagree": 0}, "on_each_pair's_order": {"agree": 34, "disagree": 0, "too_close_to_tell": 2}, "mean_difference": -0.163, "mean_absolute_difference_as_percent_of_the_mean_size": 23.8, "mean_absolute_difference_in_changes_between_members_as_percent_of_their_mean_size": 12.7}, "rev-vdW-DF2 against r²SCAN+rVV10": {"on_each_member's_sign": {"agree": 9, "disagree": 0}, "on_each_pair's_order": {"agree": 35, "disagree": 0, "too_close_to_tell": 1}, "mean_difference": 0.0867, "mean_absolute_difference_as_percent_of_the_mean_size": 12.6, "mean_absolute_difference_in_changes_between_members_as_percent_of_their_mean_size": 14.9}, "ωB97M-V against r²SCAN+rVV10": {"on_each_member's_sign": {"agree": 9, "disagree": 0}, "on_each_pair's_order": {"agree": 35, "disagree": 0, "too_close_to_tell": 1}, "mean_difference": -0.0511, "mean_absolute_difference_as_percent_of_the_mean_size": 7.4, "mean_absolute_difference_in_changes_between_members_as_percent_of_their_mean_size": 10.5}, "RPBE against r²SCAN+rVV10": {"on_each_member's_sign": {"agree": 1, "disagree": 8}, "on_each_pair's_order": {"agree": 19, "disagree": 13, "too_close_to_tell": 4}, "mean_difference": 0.914, "mean_absolute_difference_as_percent_of_the_mean_size": 133.2, "mean_absolute_difference_in_changes_between_members_as_percent_of_their_mean_size": 111.2}}}, {"quantity": "the reaction energy, in eV", "methods_and_checks": ["Plane-wave PAW DFT on slabs in the DFT code, with no zero-point terms. A learned potential proposed the structures, r²SCAN+rVV10 converged them, and any other method is a single point on those. This sort of step hasn't been checked against measurements. Where 17 of our saddles' energies from the gas were set against experiments, mostly for small molecules on silicon and metals, r²SCAN+rVV10 was off by 0.38 eV on average (70% of their mean size), and too low in 16. On the same structures the error was 0.30 eV (55%) in rev-vdW-DF2, 0.28 eV (51%) in RPBE. RPBE has no dispersion term, so can put a state that dispersion binds, as it does a large adsorbed molecule, far too high. The methods' agreement is therefore also counted without it."], "members": [{"member": "Al(CH₃)₃(g) + H* → Al(CH₃)₂* + CH₄(g)", "r²SCAN+rVV10": -1.47, "HSE06-D3(BJ)": -1.61, "rev-vdW-DF2": -1.36, "RPBE": -1.0, "ωB97M-V": -1.36}, {"member": "AsH₃(g) + H* → AsH₂* + H₂(g)", "r²SCAN+rVV10": -0.3, "HSE06-D3(BJ)": -0.41, "rev-vdW-DF2": -0.36, "RPBE": -0.05, "ωB97M-V": -0.25}, {"member": "Ga(CH₃)₃(g) + H* → Ga(CH₃)₂* + CH₄(g)", "r²SCAN+rVV10": -1.37, "HSE06-D3(BJ)": -1.49, "rev-vdW-DF2": -1.31, "RPBE": -0.78, "ωB97M-V": -1.25}, {"member": "Ga(C₂H₅)₃(g) + H* → Ga(C₂H₅)₂* + C₂H₆(g)", "note": "Its own record lists a doubt.", "r²SCAN+rVV10": -1.59, "HSE06-D3(BJ)": -1.75, "rev-vdW-DF2": -1.49, "RPBE": -0.96, "ωB97M-V": -1.48}, {"member": "In(CH₃)₃(g) + H* → In(CH₃)₂* + CH₄(g)", "note": "In RPBE another of its products lies lower.", "r²SCAN+rVV10": -1.74, "HSE06-D3(BJ)": -1.87, "rev-vdW-DF2": -1.63, "RPBE": -1.07, "ωB97M-V": -1.62}, {"member": "Mg(C₅H₅)₂(g) + H* → MgC₅H₅* + C₅H₆(g)", "r²SCAN+rVV10": 0.17, "HSE06-D3(BJ)": -0.04, "rev-vdW-DF2": 0.1, "RPBE": 0.16, "ωB97M-V": 0.14}, {"member": "PH₃(g) + H* → PH₂* + H₂(g)", "r²SCAN+rVV10": -0.18, "HSE06-D3(BJ)": -0.25, "rev-vdW-DF2": -0.22, "RPBE": 0.07, "ωB97M-V": -0.11}, {"member": "SiH₄(g) + H* → SiH₃* + H₂(g)", "r²SCAN+rVV10": -0.32, "HSE06-D3(BJ)": -0.42, "rev-vdW-DF2": -0.35, "RPBE": -0.08, "ωB97M-V": -0.27}, {"member": "Zn(CH₃)₂(g) + H* → ZnCH₃* + CH₄(g)", "r²SCAN+rVV10": -1.17, "HSE06-D3(BJ)": -1.27, "rev-vdW-DF2": -1.09, "RPBE": -0.97, "ωB97M-V": -1.11}], "agreement": {"margin": 0.03, "all methods but RPBE": {"on_each_member's_sign": {"agree": 8, "disagree": 1}, "on_each_pair's_order": {"agree": 35, "disagree": 0, "too_close_to_tell": 1}}, "all methods": {"on_each_member's_sign": {"agree": 7, "disagree": 2}, "on_each_pair's_order": {"agree": 31, "disagree": 2, "too_close_to_tell": 3}}, "HSE06-D3(BJ) against r²SCAN+rVV10": {"on_each_member's_sign": {"agree": 8, "disagree": 1}, "on_each_pair's_order": {"agree": 35, "disagree": 0, "too_close_to_tell": 1}, "mean_difference": -0.127, "mean_absolute_difference_as_percent_of_the_mean_size": 13.7, "mean_absolute_difference_in_changes_between_members_as_percent_of_their_mean_size": 5.5}, "rev-vdW-DF2 against r²SCAN+rVV10": {"on_each_member's_sign": {"agree": 9, "disagree": 0}, "on_each_pair's_order": {"agree": 35, "disagree": 0, "too_close_to_tell": 1}, "mean_difference": 0.0289, "mean_absolute_difference_as_percent_of_the_mean_size": 7.9, "mean_absolute_difference_in_changes_between_members_as_percent_of_their_mean_size": 10.6}, "ωB97M-V against r²SCAN+rVV10": {"on_each_member's_sign": {"agree": 9, "disagree": 0}, "on_each_pair's_order": {"agree": 35, "disagree": 0, "too_close_to_tell": 1}, "mean_difference": 0.0733, "mean_absolute_difference_as_percent_of_the_mean_size": 8.7, "mean_absolute_difference_in_changes_between_members_as_percent_of_their_mean_size": 6.4}, "RPBE against r²SCAN+rVV10": {"on_each_member's_sign": {"agree": 8, "disagree": 1}, "on_each_pair's_order": {"agree": 31, "disagree": 2, "too_close_to_tell": 3}, "mean_difference": 0.366, "mean_absolute_difference_as_percent_of_the_mean_size": 39.8, "mean_absolute_difference_in_changes_between_members_as_percent_of_their_mean_size": 32.3}}}]}